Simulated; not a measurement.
{"formula": "Ti6CoGa2", "space_group": "P-62m", "property": "orbital make-up of the electronic states", "method": {"name": "r²SCAN, with Löwdin's projections of the states", "program": "our DFT code", "known_error": "In our tests on 61 crystals, our DFT code and VASP agreed within 0.05 eV on a centre and 1 point on a share nine times in ten, but another choice of orbitals often changes a share by 10 to 60% of itself, and typically moves a centre by 0.1 eV, or by 0.3 for an early metal's d and 0.7 for a metal's p."}, "notes": ["Our DFT code projects the states on free atoms' orbitals, made orthogonal by Löwdin's method, and our own script averages over energy, so counts and shares are approximate.", "A shell's centre is the mean energy of the middle 80% of its filled states, over all its element's atoms, and its marks are the means around their 10% and 90% points. Its count includes its share of the bonds, so a formally empty shell has one too.", "Energies are from the Fermi level, and states are counted down to −12 eV, or −17 for Ti 3d, Ga 4s and Ga 4p. A shell may have gaps between its marks, so its centre is a mean and needn't be a level. Weight in a distant band can pull a mark far out, and the centre too.", "Densities of states are of both spins, and are converged to about 5%, except beside narrow peaks and in dips. Those at the Fermi level are averaged over about 0.1 eV, so beside a steep edge they take in its tail.", "The rest of the states lies in shells that aren't named, such as most elements' outer s, or in no orbital, as between the atoms. Most metals' empty p shells aren't projected on, so their neighbours' counts and shares take in part of that weight.", "The remaining notes are on the crystal's structure and ground state.", "r²SCAN puts the magnetic metals Cr, Fe and Co too low in energy beside many of their compounds, so one that has been made can seem unstable, most of all where that element is among its competing phases.", "r²SCAN can give a metal moments that are too large, or that the real one lacks, and can choose the wrong order."], "structure": {"cell": {"a": 7.31, "c": 3.086}, "sites": [["Ti", "3f", 0.3964, 0, 0], ["Ti", "3g", 0.7488, 0, 0.5], ["Co", "1a", 0, 0, 0], ["Ga", "2d", "1/3", "2/3", 0.5]], "relaxed_in": "r²SCAN", "starting_structure": "a calculated one from the Alexandria database"}, "values": {"filled_shells": {"Ti 3d": {"electrons_per_atom": 2.9, "centre_eV": -1.26, "lower_mark_eV": -3.3, "upper_mark_eV": -0.2}, "Co 3d": {"electrons_per_atom": 7.9, "centre_eV": -2.28, "lower_mark_eV": -3.0, "upper_mark_eV": -1.1}, "Ga 4s": {"electrons_per_atom": 1.2, "centre_eV": -6.45, "lower_mark_eV": -8.1, "upper_mark_eV": -3.0}, "Ga 4p": {"electrons_per_atom": 2.7, "centre_eV": -2.24, "lower_mark_eV": -5.0, "upper_mark_eV": -0.7}}, "states_at_the_fermi_level_per_eV_per_atom": 1.06, "mean_states_per_eV_per_atom_in_ranges_from_the_fermi_level": {"−1.5 to 0 eV": 1.17, "−0.3 to 0 eV": 1.45, "0 to 0.3 eV": 0.58, "0 to 1.5 eV": 0.86}, "shares_at_the_fermi_level_percent": {"Ti 3d": 76, "Co 3d": 7, "Ga 4p": 5, "the rest": 13}, "states_at_the_fermi_level_per_eV_per_atom_of_its_element": {"Ti 3d": 1.21, "Co 3d": 0.63, "Ga 4s": 0.015, "Ga 4p": 0.22}}, "ground_state": {"method": "r²SCAN", "program": "our DFT code", "energy_above_hull_meV_per_atom": 22, "magnetic_order": "antiferromagnetic"}, "notes_on_the_results": {"notes": ["Within 1.5 eV of the Fermi level the density of states, per eV and atom and averaged over about 0.1 eV, is highest (1.53) at −0.30 eV. It stays above half of that from −1.48 to +0.08 eV. Within 1.5 eV of the Fermi level it is lowest (0.46) at +0.25 eV."]}, "run_times": {"this_property": ["Our DFT code, r²SCAN single point with density of states (18 atoms, 7×7×7 k-mesh, 12×12×12 k-mesh for the density of states, spin-polarised): 4.0 min on 16 vCPUs (AMD EPYC)."]}}